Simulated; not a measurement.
{"step": "SiH4* + I* → SiH3* + HI*", "face": "hexagonal MoSi₂(10-11)", "about": "Part of a network of reactions for the thermal atomic layer deposition of MoSi2 on itself. The slab was cut from the crystal at rev-vdW-DF2's lattice (a = 4.612, c = 6.600 Å), and is 6.8 Å thick, with its lowest 45% of atoms held and Si outermost. In rev-vdW-DF2 it had the lowest surface energy, by only 0.7%, of 24 endings of 6 low-index faces that aren't polar, each in its smallest cell, at chemical potentials midway between those of the film's equilibria with its two neighbouring solids. In rev-vdW-DF2's tests of this slab with Cl, CO and an adatom, a finer k-mesh than the energies' moved an energy of adsorption by up to 0.02 eV (1.5%), a wider cell (where the site was the same) by 0.02 eV (1.3%), and more held layers by 0.03 eV (2.0%), where the percentages are of those energies' mean size. The solid MoSi2 of a cycle's reactions is the usual form, against which this one's static energy is +0.028 eV an atom in rev-vdW-DF2. The film is taken to be this form of the crystal, though it may grow in another, or be amorphous.", "method": "Plane-wave PAW DFT in our DFT code. rev-vdW-DF2 made the structures and vibrations, from starts that learned potentials proposed, and r²SCAN+rVV10, optB88-vdW and RPBE are single points on those structures. optB88-vdW is close kin to rev-vdW-DF2, so their agreement shows little, and RPBE has no dispersion, so it binds large fragments too weakly. A star marks what is adsorbed. Each fragment is alone in its cell on a clean face, where a film that grows is crowded and rough. Energies are electronic, with no zero-point energy unless they say so. The slab is Mo18Si42, with its lowest 27 atoms held, in a cell of 1.07 nm² by 25 Å, with a dipole correction. Its k-mesh is 2×2 shifted for structures and 3×3 for energies, which are extrapolated from a Gaussian smearing of 0.2 eV. Each energy had a search for lower electronic states. rev-vdW-DF2's also tested for a magnet, and the other methods have spin only where it found one. Wavenumbers are with the slab held still, so by the reduced mass the stretch of a bond to one of its atoms is too low, by up to about half where that atom is much the lighter. Reactants and products are each at their lowest found, and apart, from runs that aren't among those timed here. For a metal complex that any cycle doses, a whole silane, H2, O2, O3 and N2O, that is only among the forms in which it lands from the gas. Atoms count as bonded within 1.22 times the sum of their covalent radii plus 0.1 Å, and hollows of different stacking aren't told apart.", "search": "The learned potential PET-MAD began 36 scans and 80 guesses with the bonds half made, and refined the lowest, which it also tried at 24 other places. Another learned potential climbed from 32 copies of the lowest tops. DFT tried 2 of the lowest paths, and a lower one may exist. Moves between sites and conformers are taken to be faster than the step. One calculator jumped between all these structures, which is the likely cause of any warning on its trajectory's energy.", "known_errors": ["Against 15 barriers of small molecules on Ru, Rh, Ir and NiAl, derived from measurements (three are those of functionals that match molecular beams, one of them RPBE), the mean absolute error was 0.41 eV (46% of the mean size) in rev-vdW-DF2, 0.50 (55%) in r²SCAN+rVV10, 0.35 (39%) in optB88-vdW and 0.16 (18%) in RPBE. On average rev-vdW-DF2 put the 7 from the gas 0.56 eV (77%) too low, the 5 splittings on the surface 0.29 eV (31%) too low and the 3 recombinations 0.28 eV (22%) too high. In rev-vdW-DF2, 29 differences between them of over 0.2 eV (0.87 on average) were 58% off, and 86% had the right sign. So rev-vdW-DF2 missed our pass mark (0.2 eV and 25%, with differences under 50% off and 85% right in sign). RPBE met it. Trends between faces are barely tested. No measured case had a halogen, a precursor or a large ligand, or was on Mo or a silicide.", "A random 162 steps were searched again on PET-MAD alone, about three times as hard and from another seed. In rev-vdW-DF2 its top was over 0.1 eV lower (about 14% of a typical barrier) in 24, and that much higher in 11. Only 10 of the lower ones were converged saddles that lead to the products, and those were at most 0.5 eV lower.", "As a test of the program alone, VASP made r²SCAN+rVV10 single points on the same structures for 1099 steps of smaller fragments without spin. Its barriers differed from our DFT code's by a mean 0.004 eV (0.6% of their mean size), and by at most 0.03."], "outcome": "On the lowest proposed path DFT couldn't converge this step's saddle, so the barrier is only an estimate, which may be too high or too low. The top is no stationary point: DFT relaxed it with its reacting coordinates held where PET-MAD's path was highest, and with springs on any other bond within the adsorbate that was about to part. ", "reaction_energy_eV": {"rev-vdW-DF2": 0.68, "r²SCAN+rVV10": 0.69, "optB88-vdW": 0.8, "RPBE": 0.7, "range": "0.12 eV, 17% of their mean size (0.12 eV without RPBE)", "signs": "agree"}, "in_rev-vdW-DF2": {"apart": {"SiH4*": "no bond to the slab", "I*": "I to 1 Mo and 1 Si", "HI*": "no bond to the slab", "SiH3*": "Si to 1 Mo and 1 Si; H to 1 Mo"}, "at_the_top": {"bonds_to_the_slab_Å": {"Si1–Si(s)": [2.43], "I6–Si(s)": [2.87], "I6–Mo(s)": [2.92]}, "own_bonds_Å": {"Si1–H2": 1.51, "Si1–H3": 1.5, "Si1–H4": 1.5, "H5–I6": 1.88}, "bader_charge_e": -0.11, "bader_charges_e": {"Si1": 2.06, "H2": -0.63, "H3": -0.64, "H4": -0.64, "H5": -0.16, "I6": -0.09}, "work_function_eV": {"clean": 5.07, "with_it": 4.83}, "d_band_centre_of_the_bonded_atoms_when_clean_eV": -0.1, "largest_move_of_a_slab_atom_Å": 0.86, "wavenumbers_cm-1": "409i 48 58 84 96 136 258 287 405 424 626 797 827 946 1030 2047 2110 2132"}}, "notes": ["SiH4* is taken as it lands from the gas, with no full bond from its Si to the slab. A form with one may be much lower, and may be the one in which it lands on another face."], "notes_on_the_results": {"doubts": ["I* moves an atom of the slab by 0.85 Å, so it doesn't simply lie on the face as that was cut.", "The top moves an atom of the slab by 0.86 Å, so it doesn't simply lie on the face as that was cut."]}, "run_times": ["a search for a fragment's poses with the learned potential PET-MAD (65 atoms): 149 s on 16 vCPUs (AMD EPYC).", "a search for a step's saddles with the learned potential PET-MAD (66 atoms): 2,841 s on 16 vCPUs (AMD EPYC).", "rev-vdW-DF2 search for a saddle and its ends in our DFT code, with the learned potential PET-MAD choosing the steps, 2 runs (66 atoms): 1,059 to 1,286 s each on 16 vCPUs (AMD EPYC, Intel Xeon).", "rev-vdW-DF2 relaxation of a slab in our DFT code (60 atoms): 35 s on 16 vCPUs (Intel Xeon).", "rev-vdW-DF2 single point on a slab in our DFT code, with a search for lower electronic states, 3 runs (60 to 66 atoms): 21 to 214 s each on 16 vCPUs (AMD EPYC, Intel Xeon).", "r²SCAN+rVV10 single point on a slab in our DFT code, with a search for lower electronic states, 2 runs (60 to 66 atoms): 94 to 124 s each on 16 vCPUs (Intel Xeon).", "optB88-vdW single point on a slab in our DFT code, with a search for lower electronic states, 2 runs (60 to 66 atoms): 38 to 46 s each on 16 vCPUs (Intel Xeon).", "RPBE single point on a slab in our DFT code, with a search for lower electronic states, 2 runs (60 to 66 atoms): 33 to 67 s each on 16 vCPUs (Intel Xeon).", "searches for saddles and their ends with a learned potential, and not DFT (66 atoms): 27 s on one shared H100.", "rev-vdW-DF2 force constants of an adsorbate by finite differences in our DFT code (66 atoms): 307 s on 16 vCPUs (AMD EPYC)."]}